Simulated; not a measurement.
{"formula": "RbCdSnCl5", "space_group": "C2/c", "property": "orbital make-up of the electronic states", "method": {"name": "r²SCAN+rVV10, with Löwdin's projections of the states", "program": "our DFT code", "known_error": "In our tests on 61 crystals, our DFT code and VASP agreed within 0.05 eV on a centre and 1 point on a share nine times in ten, but another choice of orbitals often changes a share by 10 to 60% of itself, and typically moves a centre by 0.1 eV, or by 0.3 for an early metal's d and 0.7 for a metal's p."}, "notes": ["Our DFT code projects the states on free atoms' orbitals, made orthogonal by Löwdin's method, and our own script averages over energy, so counts and shares are approximate.", "A shell's centre is the mean energy of the middle 80% of its filled states, over all its element's atoms, and its marks are the means around their 10% and 90% points. Its count includes its share of the bonds, so a formally empty shell has one too.", "In our tests against measurement (in arXiv:1505.05245 and arXiv:2007.11150), r²SCAN put the d states of Zn and Cd 1.6 to 3.2 eV too high.", "Energies are from the valence-band top, and states are counted down to −17 eV. A shell may have gaps between its marks, so its centre is a mean and needn't be a level. Weight in a distant band can pull a mark far out, and the centre too.", "The shares of the highest filled and the lowest empty state are means over any states that are degenerate with them. Those within 0.3 eV can differ, since a flatter band nearby can outweigh that state.", "These states are calculated without spin–orbit coupling, which would split Rb 4p and Sn 5p.", "The remaining notes are on the crystal's structure and ground state.", "The gap of a halide in r²SCAN+rVV10 is typically 25 to 35% too narrow, by our tests."], "caution": "Some of these results are doubtful; see the notes after them.", "values": {"filled_shells": {"Rb 4p": {"electrons_per_atom": 6.0, "centre_eV": -10.04, "lower_mark_eV": -10.1, "upper_mark_eV": -10.0}, "Cd 4d": {"electrons_per_atom": 10.0, "centre_eV": -8.17, "lower_mark_eV": -8.3, "upper_mark_eV": -7.5}, "Sn 5s": {"electrons_per_atom": 2.0, "centre_eV": -4.66, "lower_mark_eV": -7.9, "upper_mark_eV": -0.3}, "Sn 5p": {"electrons_per_atom": 1.3, "centre_eV": null, "lower_mark_eV": null, "upper_mark_eV": -2.8}, "Cl 3p": {"electrons_per_atom": 5.6, "centre_eV": -2.8, "lower_mark_eV": -4.5, "upper_mark_eV": -1.9}}, "shares_within_0.3_eV_of_the_valence_band_top_percent": {"Cl 3p": 61, "Sn 5s": 35, "Sn 5p": 1, "the rest": 3}, "shares_within_0.3_eV_of_the_conduction_band_bottom_percent": {"Sn 5p": 37, "Cl 3p": 15, "the rest": 48}, "shares_of_the_highest_filled_state_percent": {"Cl 3p": 62, "Sn 5s": 36, "the rest": 2}, "shares_of_the_lowest_empty_state_percent": {"Sn 5p": 43, "Cl 3p": 11, "the rest": 45}}, "structure": {"cell": {"a": 9.027, "b": 12.473, "c": 9.824, "beta": 112.43}, "sites": [["Rb", "4e", 0, 0.3513, 0.25], ["Cd", "4e", 0, 0.683, 0.25], ["Sn", "4a", 0, 0, 0], ["Cl", "4e", 0, 0.0948, 0.25], ["Cl", "8f", 0.1238, 0.2083, 0.6122], ["Cl", "8f", 0.1775, 0.4339, 0.9529]], "relaxed_in": "r²SCAN+rVV10", "starting_structure": "a calculated one from the Alexandria database"}, "ground_state": {"method": "r²SCAN+rVV10", "program": "our DFT code", "energy_above_hull_meV_per_atom": 90, "magnetic_order": "none"}, "notes_on_the_results": {"notes": ["Part of Sn 5p lies far down, among the s bands, which pull its lower mark down to −15.1 eV, and can pull its centre too, which comes out at −5.42 eV, so neither is given as a value.", "The highest energy at which Rb 4p holds most of the states is −9.97 eV, and the next band begins 1.65 eV above that.", "The rest of the states lies in shells that aren't named, such as most elements' outer s, or in no orbital, as between the atoms. At the conduction-band bottom it is so large that the named shells are a poor description. Most metals' empty p shells aren't projected on, so their neighbours' counts and shares take in part of that weight."]}, "run_times": {"this_property": ["Our DFT code, r²SCAN+rVV10 single point with density of states (16 atoms, 48 k-points, 384-point k-mesh for the density of states): 47 s on 16 vCPUs (Intel Xeon)."]}}